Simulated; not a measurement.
{"formula": "C10H10Cl5FeN2", "space_group": "Ama2", "property": "effective masses", "method": {"name": "r²SCAN+rVV10 without spin–orbit coupling or phonons, as the bare bands' conductivity masses, averaged over each edge's carriers at 300 K", "program": "The DFT code and BoltzTraP2 26.3.1"}, "notes": ["A carrier's mass is the harmonic mean over directions.", "The distance to the next band is the least at one k-point, among the states within 0.1 eV of the edge.", "The moments are held in their order, which a real crystal may have lost at 300 K. Another order, even of nearly the same energy, can halve or double a heavy mass.", "Values are capped at 50 mₑ. A heavier mass is only rough, and the interpolation's noise can make it far too light.", "Coordinates of k are in the reciprocal axes of the conventional cell.", "The remaining notes are on the crystal's structure and ground state.", "Without a U, the gap in r²SCAN+rVV10 of a compound with moments on an open d shell can be several times too narrow.", "r²SCAN+rVV10 can choose the wrong magnetic order, or give one to a crystal that really has none."], "caution": "Some of these results are doubtful; see the notes after them.", "values": {"electron_mass_mₑ": "over 50", "electron_masses_by_direction_mₑ": {"along b": 44, "along c": "over 50", "along a": "over 50"}, "electron_density_of_states_mass_mₑ": 22, "effective_density_of_conduction_states_at_300_K_per_cm3": 2.5e+21, "conduction_bottom_at": "zone-boundary point k = (0, 0.5, 0.5)", "distance_to_the_next_conduction_band_of_its_spin_eV": 0.0, "hole_mass_mₑ": 3.1, "hole_masses_by_direction_mₑ": {"along a": 1.1, "along b": 21, "along c": "over 50"}, "hole_density_of_states_mass_mₑ": 8.2, "effective_density_of_valence_states_at_300_K_per_cm3": 5.9e+20, "valence_top_at": "near k = (0.5, 0.44, 0)", "distance_to_the_next_valence_band_of_its_spin_eV": 0.23}, "structure": {"cell": {"a": 16.69, "b": 11.272, "c": 7.288}, "sites": [["N", "4b", 0.25, 0.0817, 0], ["N", "4b", 0.25, 0.3676, 0.1558], ["H", "4b", 0.25, 0.0394, 0.1252], ["H", "4b", 0.25, 0.4098, 0.0305], ["H", "8c", 0.1199, 0.1885, 0.6998], ["H", "8c", 0.12, 0.2678, 0.4616], ["H", "8c", 0.1262, 0.0839, 0.9978], ["H", "8c", 0.1261, 0.3671, 0.1592], ["Fe", "4a", 0, 0, 0.3361], ["C", "4b", 0.25, 0.1977, 0.6701], ["C", "4b", 0.25, 0.2583, 0.4909], ["C", "8c", 0.178, 0.2868, 0.4028], ["C", "8c", 0.178, 0.1675, 0.7569], ["C", "8c", 0.1794, 0.109, 0.9225], ["C", "8c", 0.1794, 0.3417, 0.2342], ["Cl", "4a", 0, 0, 0.6449], ["Cl", "8c", 0.0079, 0.17, 0.1767], ["Cl", "8c", 0.1461, 0.4833, 0.8355]], "relaxed_in": "r²SCAN+rVV10", "starting_structure": "a measured one from the Crystallography Open Database"}, "ground_state": {"method": "r²SCAN+rVV10", "program": "dft", "energy_above_hull_meV_per_atom": 171, "magnetic_order": "antiferromagnetic"}, "notes_on_the_results": {"notes": ["Electrons, whose edge lies at the zone-boundary point k = (0, 0.5, 0.5): 44.3 mₑ along b, 150 along c and 2300 along a, with a harmonic mean of 100. Their density-of-states mass, with all bands and valleys, is 21.7 mₑ. At the edge's own wavevector, the next band of its spin lies 0.03 eV higher. Among the states within 0.1 eV of the edge, that vertical distance falls to zero.", "Holes, whose edge lies at a point near k = (0.5, 0.44, 0): 1.09 mₑ along a, 21.1 along b and 130 along c, with a harmonic mean of 3.09. Their density-of-states mass, with all bands and valleys, is 8.20 mₑ. At the edge's own wavevector, the next band of its spin lies 0.47 eV lower. Among the states within 0.1 eV of the edge, that vertical distance falls to about 0.23 eV.", "HSE06 puts the conduction bottom at zone-boundary point k = (0.5, 0.5, 0.5), so the electrons' masses may differ from these.", "HSE06 puts the valence top at zone-boundary point k = (0.5, 0.5, 0.5), so the holes' masses may differ from these."], "on_the_method": {"known_error": "We have no test on magnets or on crystals of molecules or on bands as narrow as its electrons' and holes', whose masses depend strongly on the functional, and whose real carriers often hop as small polarons."}}, "run_times": {"this_property": ["r²SCAN+rVV10 single point with band energies, 5 runs (56 atoms, 64 k-points, spin-polarised): from 95 s (bands at 34 k-points) to 6.9 min (bands at 320 k-points) on 16 vCPUs (Intel Xeon), summing to 21 min.", "BoltzTraP2, band interpolation and Boltzmann transport (56 atoms, 20 bands, 506 irreducible k-points): 9 s on 4 vCPUs (AMD EPYC).", "Together these used 5.5 vCPU-hours."]}}